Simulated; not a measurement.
{"formula": "AcSbS", "space_group": "P4/nmm", "property": "band gap", "method": {"name": "HSE06, without phonons or spin–orbit coupling, but for the values that name the coupling", "program": "dft", "known_error": "In our tests HSE06 closed several narrow gaps, of up to 0.3 eV, and an optical one of 0.75 eV. A zero can also be false where the real crystal has a lower symmetry."}, "notes": ["The calculation keeps the crystal's symmetry, so it could miss a gap that needs orbitals or charges to order, or atoms to pair."], "values": {"band_gap_eV": 0.0, "band_gap_with_spin_orbit_eV": 0.0}, "structure": {"origin_choice": 2, "cell": {"a": 4.266, "c": 9.377}, "sites": [["Ac", "2c", 0.25, 0.25, 0.3047], ["Sb", "2a", 0.75, 0.25, 0], ["S", "2c", 0.25, 0.25, 0.6272]], "relaxed_in": "r²SCAN+rVV10", "starting_structure": "a guess, made by putting other elements into another crystal's structure, and relaxing or resizing it with learned potentials"}, "ground_state": {"method": "r²SCAN+rVV10", "program": "dft", "energy_above_hull_meV_per_atom": 0, "band_gap_eV": 0.0, "band_gap_with_spin_orbit_eV": 0.0, "magnetic_order": "none"}, "notes_on_the_results": {"notes": ["The valence and conduction bands overlap, by at least 0.27 eV.", "When HSE06 is made self-consistent with spin–orbit coupling, any gap is still under 0.05 eV."]}, "run_times": {"this_property": ["HSE06 single point with band energies (6 atoms, 147 k-points, bands at 8 k-points): 25 s on 16 vCPUs (Intel Xeon).", "HSE06+SOC single point with band energies (6 atoms, 147 k-points, bands at 3 k-points): 2.5 h on 32 vCPUs (Intel Xeon).", "Together these used 80 vCPU-hours."]}}